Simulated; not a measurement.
{"formula": "WSb2O6", "space_group": "P-1", "property": "effective masses", "method": {"name": "r²SCAN without spin–orbit coupling or phonons, as the bare bands' conductivity masses, averaged over each edge's carriers at 300 K", "program": "The DFT code and BoltzTraP2 26.3.1", "known_error": "In our tests against HSE06 with spin–orbit coupling, r²SCAN's mean masses were 8% off for the electrons of 12 semiconductors and 13% off for the holes of nine, which were mostly too light."}, "notes": ["A carrier's mass is the harmonic mean over directions.", "The distance to the next band is the least at one k-point, among the states within 0.1 eV of the edge.", "Spin–orbit coupling on its heavy atoms can change the masses markedly.", "Values are capped at 50 mₑ. A heavier mass is only rough, and the interpolation's noise can make it far too light.", "Coordinates of k are in the reciprocal axes of the conventional cell.", "The remaining notes are on the crystal's structure and ground state.", "The gap in r²SCAN is typically 20 to 30% too narrow, by our tests."], "structure": {"cell": {"a": 7.471, "b": 7.501, "c": 10.252, "alpha": 70.81, "beta": 71.17, "gamma": 83.31}, "sites": [["W", "2i", 0.2277, 0.2714, 0.0107], ["W", "2i", 0.2681, 0.7734, -0.0002], ["Sb", "2i", 0.0683, 0.1255, 0.671], ["Sb", "2i", 0.1279, 0.5683, 0.6682], ["Sb", "2i", 0.3787, 0.9235, 0.3335], ["Sb", "2i", 0.425, 0.374, 0.3319], ["O", "2i", 0.0246, 0.7439, 0.9432], ["O", "2i", 0.0895, 0.7337, 0.1866], ["O", "2i", 0.1241, 0.8023, 0.434], ["O", "2i", 0.1942, 0.3774, 0.5635], ["O", "2i", 0.2424, 0.0895, 0.1852], ["O", "2i", 0.2504, 0.4747, 0.0599], ["O", "2i", 0.2453, 0.0253, 0.9435], ["O", "2i", 0.2659, 0.4031, 0.813], ["O", "2i", 0.3079, 0.1173, 0.4354], ["O", "2i", 0.3833, 0.69, 0.5626], ["O", "2i", 0.4011, 0.7576, 0.8147], ["O", "2i", 0.4749, 0.7541, 0.0577]], "relaxed_in": "r²SCAN", "starting_structure": "a calculated one from the Materials Cloud three-dimensional crystals database, as copied in the data set Massive Atomic Diversity"}, "values": {"electron_mass_mₑ": 0.82, "electron_masses_by_direction_mₑ": {"at 4° from [110]": 0.45, "at 4° from [1−10]": 0.7, "normal to the ab plane": "over 50"}, "electron_density_of_states_mass_mₑ": 1.7, "effective_density_of_conduction_states_at_300_K_per_cm3": 5.5e+19, "conduction_bottom_at": "zone-boundary point k = (0, 0, 0.5)", "distance_to_the_next_conduction_band_eV": 0.65, "hole_mass_mₑ": 1.4, "hole_masses_by_direction_mₑ": {"at 12° from [11−1]": 0.55, "at 2° from [1−10]": 4.4, "at 17° from c": 7.5}, "hole_density_of_states_mass_mₑ": 3.0, "effective_density_of_valence_states_at_300_K_per_cm3": 1.3e+20, "valence_top_at": "Γ", "distance_to_the_next_valence_band_eV": 0.05}, "ground_state": {"method": "r²SCAN", "program": "dft", "energy_above_hull_meV_per_atom": 0, "magnetic_order": "none"}, "notes_on_the_results": {"notes": ["The conduction band comes within 0.02 eV of its bottom at Γ too.", "Electrons, whose edge lies at the zone-boundary point k = (0, 0, 0.5): 0.45 mₑ at 4° from [110], 0.70 at 4° from [1−10] and 330 normal to the ab plane, with a harmonic mean of 0.82. Their band comes within 0.02 eV of that edge at Γ, where the gap counts as direct. Their density-of-states mass, with all bands and valleys, is 1.69 mₑ. At the edge's own wavevector, the next band lies 0.90 eV higher. Among the states within 0.1 eV of the edge, that vertical distance falls to about 0.65 eV."]}, "run_times": {"this_property": ["r²SCAN single point with band energies, 5 runs (36 atoms, 18 k-points): from 21 s (bands at 61 k-points) to 62 s (bands at 320 k-points) on 16 vCPUs (AMD EPYC), summing to 4.2 min.", "BoltzTraP2, band interpolation and Boltzmann transport (36 atoms, 5 bands, 594 irreducible k-points): 6 s on 4 vCPUs (AMD EPYC).", "Together these used 68 vCPU-minutes."]}}